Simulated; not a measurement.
{"formula": "MgCdSi2As4", "space_group": "I-4", "property": "surface energy and band edges", "of": {"face": "(0 0 1)", "terminations": ["half a plane of CdSi, with 2 As at 1.38 Å beneath it as cut", "half a plane of CdSi, with 2 As at 1.38 Å beneath it as cut"]}, "method": {"name": "r²SCAN on a slab, with HSE06 for the band edges that are marked so", "program": "dft", "known_error": "In our tests on ten faces, ionisation energies were on average 0.4 eV off in HSE06 and 0.8 in r²SCAN, and up to 1.1 and 1.7 too low (MgO), and seven faces' affinities 0.3 and 0.4 eV off on average, and up to 0.9 and 1.2; the surface energy is untested."}, "notes": ["The band edges are the crystal's own, and leave out the face's states in the gap, which either side may hold.", "The cut leaves half of one plane on each side, and a face that ends in a whole plane can have very different values.", "The cut breaks 5.7 Cd–As (2.66 Å) and 5.7 Si–As (2.36 Å) bonds per nm², for the two new faces together.", "The slab's two sides end in the same planes, but their atoms may lie differently, so its energy and stress are their means, and any pair of numbers has one for each.", "The slab is bare and stoichiometric. A learned potential (PET-OMat) chose its cut and starting positions, from which r²SCAN relaxed it, with its middle held. A reconstruction may have been missed.", "The remaining notes are on the crystal's structure and ground state.", "The gap in r²SCAN is typically 20 to 30% too narrow, by our tests."], "caution": "Some of these results are doubtful; see the notes after them.", "structure": {"cell": {"a": 5.913, "c": 10.823}, "sites": [["Mg", "2a", 0, 0, 0], ["Cd", "2c", 0, 0.5, 0.25], ["Si", "2b", 0, 0, 0.5], ["Si", "2d", 0, 0.5, 0.75], ["As", "8g", 0.2114, 0.2535, 0.6229]], "relaxed_in": "r²SCAN", "starting_structure": "a calculated one from the Open Quantum Materials Database", "slab": {"atoms": 64, "thickness_A": 21.6, "surface_cell": {"a": 5.91, "b": 11.83, "gamma": 90.0}}}, "values": {"mean_surface_energy_J_per_m2": 0.91, "ionisation_energy_eV": [4.95, 4.87], "electron_affinity_eV": [3.37, 3.29], "ionisation_energy_hse06_eV": [5.07, 5.0], "electron_affinity_hse06_eV": [3.19, 3.11], "empty_surface_states_below_conduction_bottom_eV": 0.62, "mean_tensile_surface_stress_averaged_over_directions_N_per_m": 1.2, "outer_atoms_move_out_from_slab_middle_A": [{"Si": -0.82, "Cd": -0.6}, {"Si": -0.76, "Cd": -0.51}]}, "ground_state": {"method": "r²SCAN", "program": "dft", "energy_above_hull_meV_per_atom": 0, "magnetic_order": "none"}, "notes_on_the_results": {"notes": ["Relaxing forms new As–As bonds of 2.55 Å.", "It moves Si atoms by up to 1.2 Å, so the values are of a face that has rearranged, and may no longer end as it was cut.", "Another cut of this face gives 0.94 J/m², as the mean of its two sides.", "Another cut of this face, which the learned potential puts about as low or lower, wasn't calculated to the end or failed a check."]}, "run_times": {"this_property": ["The learned potential PET-OMat, first guess at the structure, which DFT may not use (8 atoms): 9 s on 4 vCPUs (AMD EPYC).", "The learned potential PET-OMat, screening and relaxations of candidate slabs, 3 runs (at most 128 atoms): from 55 s (1 face) to 3.8 min (14 faces) on 16 vCPUs (Intel Xeon), summing to 5.6 min.", "r²SCAN single point, 28 runs: from 15 s (48 atoms, 4 k-points, cell with vacuum) to 3.0 min (64 atoms, 40 k-points, cell with vacuum) on 16 vCPUs (AMD EPYC), summing to 27 min.", "r²SCAN single point, 7 runs: from 10 s (8 atoms, 54 k-points) to 41 s (24 atoms, 9 k-points, cell with vacuum) on 4 vCPUs (AMD EPYC), summing to 2.6 min.", "r²SCAN relaxation in a fixed cell, 11 runs (cell with vacuum): from 25 s (24 atoms, 9 k-points, 5 steps) to 6.9 min (64 atoms, 24 k-points, 16 steps) on 16 vCPUs (AMD EPYC), summing to 19 min.", "r²SCAN single point with band energies, 4 runs (cell with vacuum): from 43 s (40 atoms, 9 k-points, bands at 20 k-points) to 2.7 min (64 atoms, 15 k-points, bands at 22 k-points) on 16 vCPUs (AMD EPYC), summing to 7.3 min.", "r²SCAN single point with band energies (8 atoms, 4×4×4 k-mesh, bands at 1 k-point): 7 s on 4 vCPUs (AMD EPYC).", "HSE06 single point with band energies (8 atoms, 4×4×4 k-mesh, bands at 4 k-points): 26 s on 16 vCPUs (AMD EPYC).", "HSE06 single point, 5 runs (cell with vacuum): from 2.9 min (24 atoms, 4 k-points) to 53 min (48 atoms, 6 k-points) on 16 vCPUs (AMD EPYC), summing to 2.9 h.", "Together these used 63 vCPU-hours.", "These runs were for 7 cuts of its faces together."]}}